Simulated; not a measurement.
{"formula": "LiZn", "space_group": "Fd-3m", "property": "surface energy and work function", "of": {"face": "(1 0 0)", "termination": "LiZn, with LiZn at 1.52 Å beneath it as cut"}, "method": {"name": "r²SCAN on a slab", "program": "dft", "known_error": "In our r²SCAN tests, work functions were 0.2 eV too low on average and up to 0.7 (37 faces of 16 crystals), and five elements' mean surface energies within 21% of measurement; compounds' are untested."}, "notes": ["The surface stress is rough: in our test on one face of a metal, it went from 0.8 to 1.9 N/m with the mesh and the thickness.", "The cut breaks 43.1 Li–Zn (2.64 to 3.05 Å), 10.8 Li–Li (2.64 Å) and 10.8 Zn–Zn (2.64 Å) bonds per nm², for the two new faces together.", "The slab is bare and stoichiometric. A learned potential (PET-OMat) chose its cut and starting positions, from which r²SCAN relaxed it. A reconstruction may have been missed, and no other thickness was tried."], "caution": "The crystal's structure or ground state is in some doubt; see the notes after the results.", "structure": {"origin_choice": 2, "cell": {"a": 6.095}, "sites": [["Li", "8a", 0.125, 0.125, 0.125], ["Zn", "8b", 0.375, 0.375, 0.375]], "relaxed_in": "r²SCAN", "starting_structure": "a measured one from the Crystallography Open Database", "slab": {"atoms": 20, "thickness_A": 15.2, "surface_cell": {"a": 4.31, "b": 4.31, "gamma": 90.0}}}, "values": {"surface_energy_J_per_m2": 0.91, "work_function_eV": 3.27, "tensile_surface_stress_averaged_over_directions_N_per_m": 0.8, "outer_atoms_move_out_from_slab_middle_A": {"Li": 0.3, "Zn": -0.16}}, "ground_state": {"method": "r²SCAN", "program": "dft", "energy_above_hull_meV_per_atom": 0, "magnetic_order": "none"}, "notes_on_the_results": {"notes": ["The remaining notes are on the crystal's structure and ground state.", "Its volume ends 7% smaller than in the measured structure from which it began, which is beyond the usual error.", "Learned potentials relaxed some other structures of this formula and put them higher, and DFT didn't calculate them, so one may still be lower."]}, "run_times": {"this_property": ["The learned potential PET-OMat, first guess at the structure, which DFT may not use (4 atoms): 8 s on 4 vCPUs (Intel Xeon).", "The learned potential PET-OMat, screening and relaxations of candidate slabs, 3 runs (at most 112 atoms): from 22 s (1 face) to 60 s (8 faces) on 16 vCPUs, summing to 1.8 min.", "r²SCAN relaxation in a fixed cell, 2 runs (cell with vacuum, 4 steps): 19 s (16 atoms, 81 k-points) and 30 s (28 atoms, 54 k-points) on 4 vCPUs.", "r²SCAN relaxation in a fixed cell (20 atoms, 81 k-points, cell with vacuum, 4 steps): 10 s on 16 vCPUs (AMD EPYC).", "r²SCAN single point, 5 runs: from 15 s (16 atoms, 169 k-points, cell with vacuum) to 86 s (28 atoms, 117 k-points, cell with vacuum) on 4 vCPUs (Intel Xeon), summing to 3.2 min.", "r²SCAN single point (20 atoms, 169 k-points, cell with vacuum): 18 s on 16 vCPUs (Intel Xeon).", "Together these used 53 vCPU-minutes.", "These runs were for 3 cuts of its faces together."]}}